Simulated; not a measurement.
{"formula": "Sr2Au3Ga4Sb", "space_group": "P-4m2", "property": "plasma frequency and Fermi velocity", "method": {"name": "r²SCAN", "program": "The DFT code and BoltzTraP2 26.3.1", "known_error": "In our tests on 28 metals, its plasma frequencies missed the measured ones by 13% in the median and were mostly too high, most of all in the magnets Fe and FeSn, at 1.7 and 2.6 times the measured."}, "notes": ["BoltzTraP2 interpolated the bands from 594 irreducible k-points. The sums over the Fermi surface are at 300 K, without spin–orbit coupling. The plasma frequency is Drude's, unscreened. All electrons are taken to have one mean free path λ, which isn't calculated. Correlations that make electrons heavier are left out."], "values": {"plasma_frequency_eV": 4.27, "rms_fermi_velocity_1e5_m_per_s": 6.85, "resistivity_times_mean_free_path_1e-16_ohm_m2": 19.6, "lowest_plasma_frequency_eV": 2.58, "highest_plasma_frequency_eV": 4.9, "resistivity_times_mean_free_path_along_best_axis_1e-16_ohm_m2": 15.1, "resistivity_times_mean_free_path_along_worst_axis_1e-16_ohm_m2": 47.8}, "structure": {"cell": {"a": 4.51, "c": 10.972}, "sites": [["Sr", "2g", 0, 0.5, 0.2583], ["Au", "1a", 0, 0, 0], ["Au", "2g", 0, 0.5, 0.6224], ["Ga", "1c", 0.5, 0.5, 0.5], ["Ga", "1d", 0, 0, 0.5], ["Ga", "2g", 0, 0.5, 0.8528], ["Sb", "1b", 0.5, 0.5, 0]], "relaxed_in": "r²SCAN", "starting_structure": "a calculated one from the Alexandria database"}, "ground_state": {"method": "r²SCAN", "program": "dft", "energy_above_hull_meV_per_atom": 68, "magnetic_order": "none"}, "notes_on_the_results": {"notes": ["The plasma frequency is 4.90 eV in the ab plane and 2.58 along c, with a root mean square of 4.27. On their own k-mesh, these sums have 0.33 states per eV and atom at the Fermi level.", "The resistivity times λ is 15.1 × 10⁻¹⁶ Ω m² in the ab plane and 47.8 along c, with a harmonic mean of 19.6."]}, "run_times": {"this_property": ["r²SCAN single point with band energies (10 atoms, 196 k-points, bands at 42 k-points): 38 s on 4 vCPUs (Intel Xeon).", "r²SCAN single point with band energies, 6 runs (10 atoms, 196 k-points): from 15 s (bands at 105 k-points) to 44 s (bands at 320 k-points) on 16 vCPUs, summing to 3.0 min.", "BoltzTraP2, band interpolation and Boltzmann transport, 4 runs (10 atoms, 5 bands): from 4 s (42 irreducible k-points) to 6 s (594 irreducible k-points) on 4 vCPUs (Intel Xeon), summing to 20 s.", "Together these used 51 vCPU-minutes."]}}